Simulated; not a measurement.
{"formula": "PbMg3(CO3)4", "space_group": "R32", "property": "refractive index and optical absorption", "method": {"name": "r²SCAN by independent particles, moved to HSE06's gap, without excitons, local fields, phonons or spin–orbit coupling", "program": "dft", "known_error": "In our tests on 54 crystals with direct gaps over 1.2 eV, it missed the refractive index measured below the gap by 3% on average, while Abbe numbers were about a quarter too high, and absorption near the edge was often only half the measured."}, "notes": ["Local fields, which are strong in a molecule or a molecular ion, would lower the index most along its bonds, and can halve the birefringence, though they hardly changed a carbonate's. If p, d or f levels of Pb form a band edge, spin–orbit coupling mixes them, which can brighten a weak or forbidden transition, though not one that parity forbids, and can shrink the spread between polarisations.", "The onsets share the error of HSE06's gap. In our tests on 56 compounds of Tl, Pb or Bi, HSE06 without spin–orbit coupling missed the measured gap by 0.5 eV on average, and was usually too wide.", "Coordinates of k are in the reciprocal axes of the conventional cell.", "The remaining notes are on the crystal's structure and ground state.", "The gap in r²SCAN is typically 20 to 30% too narrow, by our tests.", "With spin–orbit coupling a gap in r²SCAN is usually too narrow, so it needn't be nearer the real one than the gap without."], "caution": "Some of these results are doubtful; see the notes after them.", "values": {"refractive_index_at_long_wavelengths": 1.73, "electronic_permittivity": 3.01, "refractive_index_at_589_nm": 1.76, "refractive_index_at_589_nm_by_polarisation": {"across c": 1.82, "along c": 1.63}, "birefringence_at_long_wavelengths": 0.182, "birefringence_at_589_nm": 0.193, "abbe_number": 48, "onset_of_direct_absorption_at_1_per_μm_eV": 6.07, "onset_above_band_gap_eV": 0.01, "onset_of_direct_absorption_at_10_per_μm_eV": 6.25, "direct_absorption_at_589_nm_per_μm": 0, "efficiency_of_an_ideal_solar_cell_0.5_μm_thick_by_direct_absorption_percent": 0.0}, "structure": {"cell": {"a": 9.604, "c": 7.93}, "sites": [["Pb", "3a", 0, 0, 0], ["Mg", "9d", 0.5473, 0, 0], ["C", "3b", 0, 0, 0.5], ["C", "9e", 0.4522, 0, 0.5], ["O", "9e", 0.5872, 0, 0.5], ["O", "9e", 0.8657, 0, 0.5], ["O", "18f", 0.0119, 0.2138, 0.1926]], "relaxed_in": "r²SCAN", "starting_structure": "a calculated one from the Alexandria database"}, "ground_state": {"method": "r²SCAN", "program": "dft", "energy_above_hull_meV_per_atom": 13, "magnetic_order": "none"}, "notes_on_the_results": {"notes": ["Every transition is moved up by 1.01 eV, which makes the least direct gap 6.07 eV, as in HSE06. That is also its band gap.", "The transition across r²SCAN's least direct gap, at a point near k = (0, 1, 0.18), is weak: its Kane energy 2|p|²/m is 0.46 eV, as a mean over polarisations (0.69 across c and 0.00 along c). The first transition at that point whose mean Kane energy is 1 eV or more lies 1.19 eV higher.", "Some polarisation reaches 1 per μm at 6.07 eV, and at 6.41 eV all of them do, a spread of 0.34 eV. By axis, it is first reached at 6.07 eV across c and 6.41 eV along c.", "Up to 13 eV, the mean ε₂, smoothed by 0.1 eV, has peaks of 1.7 at 6.7 eV, 4.6 at 8.2 eV and 4.9 at 8.9 eV.", "Spin–orbit coupling, which is left out, narrows the least direct gap by 0.87 eV, and may move the onsets by as much."]}, "run_times": {"this_property": ["HSE06 single point with band energies (20 atoms, 3×3×3 k-mesh, bands at 4 k-points): 24 s on 16 vCPUs (Intel Xeon).", "r²SCAN single point with independent-particle optics (20 atoms, 100 k-points, 117 bands, k·p interpolation between the k-points): 61 s on 4 vCPUs (Intel Xeon).", "r²SCAN single point with independent-particle optics (20 atoms, 100 k-points, 1 k-point for the optics, 34 empty bands): 29 s on 4 vCPUs (Intel Xeon).", "Together these used 12 vCPU-minutes."]}}